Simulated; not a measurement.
{"formula": "ScZr5Au6", "space_group": "Cm", "property": "orbital make-up of the electronic states", "method": {"name": "r²SCAN, with Löwdin's projections of the states", "program": "our DFT code", "known_error": "In our tests on 61 crystals, our DFT code and VASP agreed within 0.05 eV on a centre and 1 point on a share nine times in ten, but another choice of orbitals often changes a share by 10 to 60% of itself, and typically moves a centre by 0.1 eV, or by 0.3 for an early metal's d and 0.7 for a metal's p."}, "notes": ["Our DFT code projects the states on free atoms' orbitals, made orthogonal by Löwdin's method, and our own script averages over energy, so counts and shares are approximate.", "A shell's centre is the mean energy of the middle 80% of its filled states, over all its element's atoms, and its marks are the means around their 10% and 90% points. Its count includes its share of the bonds, so a formally empty shell has one too.", "Energies are from the Fermi level, and states are counted down to −12 eV, or −17 for Sc 3d and Zr 4d. A shell may have gaps between its marks, so its centre is a mean and needn't be a level. Weight in a distant band can pull a mark far out, and the centre too.", "Densities of states are of both spins, and are converged to about 5%, except beside narrow peaks and in dips. Those at the Fermi level are averaged over about 0.1 eV, so beside a steep edge they take in its tail.", "The rest of the states lies in shells that aren't named, such as most elements' outer s, or in no orbital, as between the atoms. Most metals' empty p shells aren't projected on, so their neighbours' counts and shares take in part of that weight.", "The d shell of Sc is wide enough to take in part of the neighbours' states, so its weight in the filled states and at the Fermi level can be too high.", "These states are calculated without spin–orbit coupling, which would split Au 5d.", "The remaining notes are on the crystal's structure and ground state.", "r²SCAN can give a metal moments that are too large, or that the real one lacks, and can choose the wrong order."], "structure": {"cell": {"a": 14.322, "b": 7.071, "c": 4.895, "beta": 106.97}, "sites": [["Sc", "2a", 0, 0, 0], ["Zr", "2a", 0.1826, 0, 0.5792], ["Zr", "2a", 0.3549, 0, 0.2965], ["Zr", "2a", 0.5042, 0, 0.9644], ["Zr", "2a", 0.6435, 0, 0.5806], ["Zr", "2a", 0.8096, 0, 0.28], ["Au", "4b", 0.1688, 0.2153, 0.057], ["Au", "4b", 0.3329, 0.2772, 0.801], ["Au", "4b", 0.495, 0.2946, 0.5069]], "relaxed_in": "r²SCAN", "starting_structure": "a calculated one from the Alexandria database"}, "values": {"filled_shells": {"Sc 3d": {"electrons_per_atom": 1.9, "centre_eV": -2.68, "lower_mark_eV": -6.2, "upper_mark_eV": -0.3}, "Zr 4d": {"electrons_per_atom": 3.1, "centre_eV": -2.15, "lower_mark_eV": -6.0, "upper_mark_eV": -0.3}, "Au 5d": {"electrons_per_atom": 9.5, "centre_eV": -5.32, "lower_mark_eV": -6.3, "upper_mark_eV": -4.0}}, "states_at_the_fermi_level_per_eV_per_atom": 0.58, "mean_states_per_eV_per_atom_in_ranges_from_the_fermi_level": {"−1.5 to 0 eV": 0.75, "−0.3 to 0 eV": 0.62, "0 to 0.3 eV": 0.68, "0 to 1.5 eV": 0.8}, "shares_at_the_fermi_level_percent": {"Zr 4d": 64, "Au 5d": 8, "Sc 3d": 8, "the rest": 21}, "states_at_the_fermi_level_per_eV_per_atom_of_its_element": {"Sc 3d": 0.53, "Zr 4d": 0.89, "Au 5d": 0.093}}, "ground_state": {"method": "r²SCAN", "program": "our DFT code", "energy_above_hull_meV_per_atom": 41, "magnetic_order": "ferromagnetic"}, "notes_on_the_results": {"notes": ["Within 1.5 eV of the Fermi level the density of states, per eV and atom and averaged over about 0.1 eV, is highest (0.94) at +1.35 eV. Within 1.5 eV of the Fermi level it is lowest (0.54) at the lower end of that range.", "The remaining notes are on the crystal's structure and ground state.", "The crystal's relaxation began in space group C2/m with 12 atoms in the primitive cell, and didn't keep that symmetry."]}, "run_times": {"this_property": ["Our DFT code, r²SCAN single point with density of states (12 atoms, 288 k-points, 1,694-point k-mesh for the density of states, spin-polarised): 5.0 min on 16 vCPUs (AMD EPYC)."]}}